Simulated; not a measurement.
{"formula": "TiTa3N4", "space_group": "Pm-3m", "property": "phonon-limited electrical resistivity", "method": {"name": "An attempt at harmonic phonons and their coupling to the electrons by linear response in PBEsol, with spin–orbit coupling", "program": "dft", "known_error": "In our tests on 16 heavy metals it gave 0.6 to 1.3 times the measured resistivities, and typically 0.85 times."}, "notes": ["The second relaxation has no spin–orbit coupling.", "It's in PBEsol since the DFT code's linear response in r²SCAN doesn't take spin–orbit coupling."], "structure": {"cell": {"a": 4.361}, "sites": [["Ti", "1a", 0, 0, 0], ["Ta", "3c", 0, 0.5, 0.5], ["N", "1b", 0.5, 0.5, 0.5], ["N", "3d", 0.5, 0, 0]], "relaxed_in": "r²SCAN", "starting_structure": "an ordered model of a disordered alloy, made by putting other elements into a structure from the Materials Project or the Crystallography Open Database and relaxing it with the learned potential PET-OMat"}, "values": {"resistivity_300K_microohm_cm": null}, "ground_state": {"method": "r²SCAN", "program": "dft", "energy_above_hull_meV_per_atom": 265, "magnetic_order": "none"}, "notes_on_the_results": {"notes": ["No value is given. In PBEsol it has an imaginary harmonic phonon, of 20.9i meV at Γ. The crystal may distort, or be held by its atoms' own motion, or the functional may be wrong. Over the three modes of that frequency, N has 63% of the atoms' mean square displacement, Ta 23% and Ti 13%. Of the mean square motion between N and its nearest neighbours (Ta and Ti), 2% is along the bonds and the rest across them. The run stops at the first phonon past about 2.5i meV, so any that it hadn't reached may be more strongly imaginary. For the linear response, the crystal was first relaxed again in PBEsol, where its volume is 1.5% smaller."]}, "run_times": {"this_property": ["PBEsol single point, 2 runs (8 atoms): 3 s (108 k-points) and 6 s (1,024 k-points) on 4 vCPUs (AMD EPYC).", "PBEsol relaxation (8 atoms, 500 k-points, 5 steps): 7 s on 4 vCPUs (AMD EPYC).", "PBEsol+SOC DFPT electron–phonon coupling with its ground state, Boltzmann resistivity and Eliashberg equations, stopped early after an imaginary phonon (8 atoms, 9×9×9 k-mesh, 3×3×3 q-mesh): 2.0 min on 60 vCPUs (Intel Xeon).", "Together these used 2.0 vCPU-hours."]}}